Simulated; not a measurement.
{"formula": "CaMgSiO4", "space_group": "Pnma", "property": "Seebeck coefficient against doping and temperature", "of": {"carriers": "holes"}, "method": {"name": "Boltzmann equation at a constant relaxation time, on r²SCAN's bands with spin–orbit coupling", "program": "The DFT code and BoltzTraP2 26.3.1", "known_error": "In our only tests with gaps over 1 eV in r²SCAN, on three oxides and TiCoSb, whose gaps reach 2.2 eV, it fell short of all 14 measured coefficients, typically by a third. Our checks add no k-points between the lines that a note describes, so a value can occasionally be off by several times what they show, above all where many bands cross near an edge, as in a supercell."}, "notes": ["Each mass is that of one parabolic band with as many holes and the same conductivity or Seebeck coefficient.", "The values without an axis are for grains of all orientations side by side.", "While one sign of carrier conducts, the coefficient depends on how the relaxation time changes with energy, and not on its length. The second set of values has scattering in proportion to the density of states, which in doped crystals missed measurements by more, nearly always falling short, and sometimes had the wrong sign.", "Doping only moves the Fermi level in the static crystal's bands, which is crude at 10²¹ per cm³. Phonon drag and polarons are left out, and whether the crystal can be so doped or so heated isn't calculated.", "The remaining notes are on the crystal's structure and ground state.", "The gap in r²SCAN is typically 20 to 30% too narrow, by our tests."], "caution": "Some of these results are doubtful; see the notes after them.", "structure": {"cell": {"a": 11.091, "b": 6.366, "c": 4.815}, "sites": [["Ca", "4c", 0.2236, 0.25, 0.4777], ["Mg", "4a", 0, 0, 0], ["Si", "4c", 0.4194, 0.25, 0.911], ["O", "4c", 0.0518, 0.25, 0.7476], ["O", "4c", 0.4232, 0.25, 0.2469], ["O", "8d", 0.1469, 0.5448, 0.2723]], "relaxed_in": "r²SCAN", "starting_structure": "a measured one from the Crystallography Open Database"}, "values": {"net_doping_per_cm3": [1e+18, 1e+19, 1e+20, 1e+21], "seebeck_coefficient_microvolt_per_K": {"300 K": [751, 553, 356, 171], "600 K": [835, 636, 438, 243], "900 K": [877, 679, 480, 284]}, "seebeck_coefficient_with_scattering_by_density_of_states_microvolt_per_K": {"300 K": [700, 502, 305, 120], "600 K": [790, 591, 394, 202], "900 K": [839, 641, 443, 247]}, "seebeck_coefficient_by_axis_microvolt_per_K": {"a": {"300 K": [734, 535, 338, 150], "600 K": [804, 606, 407, 211], "900 K": [840, 641, 443, 245]}, "b": {"300 K": [734, 536, 339, 151], "600 K": [813, 615, 417, 222], "900 K": [854, 656, 458, 261]}, "c": {"300 K": [821, 622, 424, 233], "600 K": [888, 690, 492, 292], "900 K": [921, 722, 524, 325]}}, "conductivity_over_relaxation_time_1e18_per_ohm_m_s": {"300 K": [0.0057, 0.057, 0.56, 5.1], "600 K": [0.0042, 0.042, 0.42, 4.0], "900 K": [0.0034, 0.034, 0.34, 3.3]}, "conductivity_over_relaxation_time_by_axis_1e18_per_ohm_m_s": {"a": {"300 K": [0.0077, 0.077, 0.76, 6.5], "600 K": [0.0047, 0.047, 0.47, 4.3], "900 K": [0.0033, 0.032, 0.32, 3.0]}, "b": {"300 K": [0.006, 0.06, 0.59, 5.1], "600 K": [0.0038, 0.038, 0.38, 3.5], "900 K": [0.0028, 0.028, 0.28, 2.6]}, "c": {"300 K": [0.0034, 0.034, 0.34, 3.8], "600 K": [0.0042, 0.042, 0.42, 4.3], "900 K": [0.0042, 0.042, 0.42, 4.3]}}, "fermi_level_below_the_valence_band_top_eV": {"300 K": [-0.17, -0.11, -0.05, 0.03], "600 K": [-0.39, -0.27, -0.15, -0.03], "900 K": [-0.64, -0.46, -0.28, -0.09]}, "conductivity_mass_in_electron_masses": {"300 K": [5.0, 5.0, 5.0, 5.5], "600 K": [6.6, 6.6, 6.7, 7.0], "900 K": [8.2, 8.2, 8.3, 8.5]}, "seebeck_mass_in_electron_masses": {"300 K": [7.3, 7.3, 7.3, 7.4], "600 K": [7.0, 7.0, 7.0, 6.9], "900 K": [6.5, 6.5, 6.5, 6.4]}, "highest_power_factor_over_relaxation_time_1e10_W_per_m_K2_s": {"300 K": 15, "600 K": 24, "900 K": 27}, "doping_at_that_power_factor_per_cm3": {"300 K": 1e+21, "600 K": 1e+21, "900 K": 1e+21}, "seebeck_coefficient_at_that_power_factor_microvolt_per_K": {"300 K": 171, "600 K": 243, "900 K": 284}, "gap_of_these_bands_eV": 5.46}, "ground_state": {"method": "r²SCAN", "program": "dft", "energy_above_hull_meV_per_atom": 0, "magnetic_order": "none"}, "notes_on_the_results": {"notes": ["The bands have a gap of 5.46 eV, against a gap of 5.46 eV without spin–orbit coupling.", "Within 0.3 eV of their top, the valence bands have maxima at Γ (one valley), at the zone-boundary point k = (0.5, 0, 0.5) (one valley, 0.06 eV lower), at the zone-boundary point k = (0.5, 0.5, 0.5) (one valley, shared by 2 bands, 0.10 eV lower), at the zone-boundary point k = (0, 0.5, 0.5) (one valley, shared by 2 bands, 0.18 eV lower) and further off at other points. Here k is in the reciprocal axes of the conventional cell. Valleys with a barrier of under 15 meV between them count as one. Where two bands cross, the interpolation can make the crossing look like a valley.", "The sums count the calculated bands' states within 1.2 eV of the band edges, with BoltzTraP2's limit on the Fermi function's argument (fd._FD_XMAX) set to 60. For the second set, our script finds the mean squared velocity at each energy in bins of 0.005 meV, on up to eight randomly shifted k-meshes.", "BoltzTraP2 interpolated the bands from 296 k-points that symmetry leaves distinct, and misses further points near the edges by about 1 meV. The crystal's lattice planes lie up to 11.1 Å apart, so each k-point near a band edge was put on a line of 12 across the zone, at right angles to those planes. As a check, the sums were repeated with lines of half as many, and with a Fourier series that is smoother from one line to the next, each time with other random shifts. That changes the given tables of Seebeck coefficients and conductivities by 5% or less, with a coefficient's size taken as at least 86 μV/K and at most 500.", "The highest power factor is sought among the dopings of 10¹⁷ to 10²¹ per cm³ that give the coefficient the carriers' own sign, and leave the Fermi level within 0.5 eV of the gap. At 300, 600 and 900 K it is still rising at one of those limits.", "The remaining notes are on the crystal's structure and ground state.", "Learned potentials relaxed some other structures of this formula and put them higher, and DFT didn't calculate them, so one may still be lower."]}, "run_times": {"this_property": ["r²SCAN+SOC single point with band energies, 4 runs (28 atoms, 24 k-points): from 35 s (bands at 27 k-points) to 5.5 min (bands at 191 k-points) on 16 vCPUs, summing to 7.9 min.", "BoltzTraP2, band interpolation and Boltzmann transport, 3 runs (28 atoms, 22 bands): from 38 s (194 irreducible k-points) to 43 s (296 irreducible k-points) on 4 vCPUs (AMD EPYC), summing to 2.0 min.", "BoltzTraP2, band interpolation and search for valleys (28 atoms, 22 bands, 111 irreducible k-points): 2 s on 4 vCPUs (Intel Xeon).", "Together these used 2.2 vCPU-hours."]}}